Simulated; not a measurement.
{"formula": "Cu3Sn", "space_group": "P6_3/mmc", "property": "surface energy and work function", "of": {"face": "(0 0 0 1)", "termination": "Cu3Sn, with Cu3Sn at 2.14 Å beneath it as cut"}, "method": {"name": "r²SCAN on a slab", "program": "dft", "known_error": "In our r²SCAN tests, work functions were 0.2 eV too low on average and up to 0.7 (37 faces of 16 crystals), and five elements' mean surface energies within 21% of measurement; compounds' are untested."}, "notes": ["The surface stress is rough: in our test on one face of a metal, it went from 0.8 to 1.9 N/m with the mesh and the thickness.", "The cut breaks 22.8 Cu–Cu (2.60 Å) and 22.8 Cu–Sn (2.73 Å) bonds per nm², for the two new faces together.", "The slab is bare and stoichiometric. A learned potential (PET-OMat) chose its cut and starting positions, from which r²SCAN relaxed it. A reconstruction may have been missed, and no other thickness was tried.", "The values leave out spin–orbit coupling.", "The remaining notes are on the crystal's structure and ground state.", "r²SCAN puts grey tin, the reference for Sn, about 0.1 eV per atom too far below white tin, the metal (against the real difference in Mehl et al., arXiv:2010.07168). So a metal's formation energy can be about 0.1 eV too high for each Sn atom, as our fit to measured intermetallics also finds, with a wide scatter. That changes its energy above the hull only where elemental Sn is a competing phase."], "values": {"surface_energy_J_per_m2": 1.03, "work_function_eV": 4.65, "tensile_surface_stress_averaged_over_directions_N_per_m": 3.7, "outer_atoms_move_out_from_slab_middle_A": {"Cu": -0.05, "Sn": 0.24}}, "structure": {"cell": {"a": 5.512, "c": 4.27}, "sites": [["Cu", "6h", 0.8446, 0.6892, 0.25], ["Sn", "2c", "1/3", "2/3", 0.25]], "relaxed_in": "r²SCAN", "starting_structure": "a calculated one from the Materials Project", "slab": {"atoms": 24, "thickness_A": 12.8, "surface_cell": {"a": 5.51, "b": 5.51, "gamma": 120.0}}}, "ground_state": {"method": "r²SCAN", "program": "dft", "energy_above_hull_meV_per_atom": 26, "magnetic_order": "none"}, "run_times": {"this_property": ["The learned potential PET-OMat, first guess at the structure, which DFT may not use (8 atoms): 10 s on 4 vCPUs (Intel Xeon).", "The learned potential PET-OMat, screening and relaxations of candidate slabs, 3 runs (at most 112 atoms): from 21 s (1 face) to 2.2 min (12 faces) on 16 vCPUs, summing to 3.6 min.", "r²SCAN relaxation in a fixed cell, 3 runs (cell with vacuum, 5 steps): from 16 s (24 atoms, 49 k-points) to 47 s (32 atoms, 49 k-points) on 16 vCPUs (AMD EPYC), summing to 91 s.", "r²SCAN single point, 4 runs: from 43 s (8 atoms, 1,820 k-points) to 2.7 min (24 atoms, 130 k-points, cell with vacuum) on 4 vCPUs, summing to 5.5 min.", "r²SCAN single point, 2 runs (100 k-points, cell with vacuum): 19 s (24 atoms) and 53 s (32 atoms) on 16 vCPUs (AMD EPYC).", "Together these used 2.1 vCPU-hours.", "These runs were for 3 cuts of its faces together."]}}